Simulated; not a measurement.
{"formula": "Ni2Pd5Au2", "space_group": "P-1", "property": "magnetocrystalline anisotropy and orbital moments", "method": {"name": "r²SCAN with spin–orbit coupling, in the projected form, by second variation, summed by tetrahedra", "program": "dft", "known_error": "On 20 ferromagnetic metals in our tests, given their measured structures and orders, it had the measured easy direction for 16 and the anisotropy constant within a factor of two for 10, but another order can reverse its sign. r²SCAN has no unique form for spins that can tilt. On 60 random magnets with small cells, in the DFT code but with smearing, older PAW data and coarser k-meshes, the spin–orbit part in its multicollinear form, which we trust less, differed from the projected form's by a median of 21%, and had the other sign for 6. In the projected form, second variation came within 10% of self-consistent runs for 56 of the 58 of those that had both."}, "notes": ["The anisotropy field is 2K/M, the magnetic hardness is √(K/μ₀M²), and the bound on the energy product is for a coercivity as large as that field.", "With so heavy an element, second variation can be a third off a self-consistent result.", "The anisotropy is for 0 K, and includes the dipolar energy. We haven't tested the orbital moments against measurements.", "An element's sites are numbered as they come in the structure.", "The remaining notes are on the crystal's structure and ground state.", "r²SCAN can give a metal moments that are too large, or that the real one lacks, and can choose the wrong order."], "values": {"anisotropy_constant_MJ_per_m3": 0.42, "anisotropy_energy_meV_per_magnetic_atom": 0.18, "easy_axis": "[−0.15 1 −0.29]", "hard_axis": "[1 −0.32 −0.95]", "direction_is_clear_of_the_k_point_error": true, "anisotropy_field_T": 3.9, "magnetic_hardness_parameter": 2.7, "bound_on_the_energy_product_kJ_per_m3": 15, "spin_magnetisation_T": 0.27, "orbital_moments_μB": {"spins along [−0.15 1 −0.29]": {"Ni": 0.072, "Pd1": 0.012, "Pd2": 0.02, "Pd3": 0.018, "Au": 0.012}, "spins along [1 0.26 0.48]": {"Ni": 0.073, "Pd1": 0.017, "Pd2": 0.017, "Pd3": 0.017, "Au": 0.012}}}, "structure": {"cell": {"a": 4.799, "b": 4.793, "c": 6.03, "alpha": 84.41, "beta": 76.86, "gamma": 80.33}, "sites": [["Ni", "2i", 0.1205, 0.2041, 0.5599], ["Pd", "1a", 0, 0, 0], ["Pd", "2i", 0.3071, 0.6642, 0.6529], ["Pd", "2i", 0.4531, 0.899, 0.2326], ["Au", "2i", 0.2254, 0.4501, 0.1267]], "relaxed_in": "r²SCAN", "starting_structure": "a calculated one from the Alexandria database"}, "ground_state": {"method": "r²SCAN", "program": "dft", "energy_above_hull_meV_per_atom": 51, "magnetic_order": "ferromagnetic"}, "notes_on_the_results": {"notes": ["Spin–orbit coupling is added to the collinear state by second variation. In r²SCAN the spin moments within atomic spheres are Ni 1.17, Pd1 0.13, Pd2 0.20, Pd3 0.18 μB.", "The easiest direction is [−0.15 1 −0.29]. Spins along [1 0.26 0.48] cost 0.176 meV per magnetic atom more, and along [1 −0.32 −0.95], the hardest, 0.295. The barrier between the first two is K = 0.42 MJ/m³, to within about 0.04 from the k-points and how they are summed.", "In meV per magnetic atom, the energy along [1 0.26 0.48] less that along [−0.15 1 −0.29] is made of +0.158 from spin–orbit coupling in second variation with smearing, +0.018 from removing the smearing and +0.000 from the dipolar fields between the atoms (without a sample's shape). Half the change in each element's spin–orbit energy is Ni +0.003, Pd +0.037, Au +0.112. That splits what two elements cause together equally between them, and would add up to the first part if second order were exact.", "Orbital moments are means over a site's atoms, projected on orthogonalised (Löwdin) atomic orbitals, in second variation, and positive where parallel to the atom's spin.", "The dipolar part is summed over the spin density of the run without spin–orbit coupling. It leaves out each atom's field on itself, taking an atom to be all the points that lie nearest to it.", "In its projected form, r²SCAN sees the spin density only along the direction that is being tested, so a tilt of the spins away from that direction has no exchange field.", "The finest k-mesh has 2,400 points. The directions' energies are summed on it by tetrahedra, which have no smearing but converge more slowly with the k-mesh. The density, the spin and orbital moments and the elements' shares have a Gaussian smearing of 0.1 eV. The PAW data and the cutoff, of 528 eV, are the defaults of the DFT code."]}, "run_times": {"this_property": ["r²SCAN single point (9 atoms, 300 k-points, spin-polarised): 87 s on 8 vCPUs (Intel Xeon).", "NumPy and SciPy, dipolar sum over the spin density: 4 s on 8 vCPUs (Intel Xeon).", "r²SCAN single point with force-theorem magnetic anisotropy, continued from the converged state (9 atoms, 300 k-points, 2,400-point k-mesh for the non-self-consistent bands, spin-polarised): 10 min on 8 vCPUs (Intel Xeon).", "Together these used 94 vCPU-minutes."]}}